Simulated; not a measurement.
{"formula": "Na4CuMo3O12", "space_group": "P-1", "property": "altermagnetism and spin splitting", "method": {"name": "r²SCAN+U (U = 3 eV on Cu and 2.7 eV on Mo)", "program": "dft", "known_error": "Its classing of a given order agreed with a second analysis for all 137 antiferromagnets in our tests, so it is as sure as the calculated order and structure."}, "notes": ["The remaining notes are on the crystal's structure and ground state.", "In our tests on ten oxides and oxychlorides of divalent Cu, the gap in r²SCAN with a U missed measured ones by 0.4 eV on average, and was from 1.0 too narrow to 0.4 too wide.", "r²SCAN+U can choose the wrong magnetic order, or give one to a crystal that really has none."], "values": {"is_altermagnet": false, "largest_spin_moment_within_a_sphere_μB": 0.73}, "structure": {"cell": {"a": 9.321, "b": 10.224, "c": 12.946, "alpha": 105.21, "beta": 93.14, "gamma": 106.28}, "sites": [["Na", "1a", 0, 0, 0], ["Na", "1g", 0, 0.5, 0.5], ["Na", "2i", -0.0057, 0.2462, 0.2589], ["Na", "2i", 0.1248, 0.9115, 0.4675], ["Na", "2i", 0.2219, 0.0088, 0.2367], ["Na", "2i", 0.2281, 0.516, 0.739], ["Na", "2i", 0.4411, 0.9995, 0.8754], ["Na", "2i", 0.4806, 0.6383, 0.1072], ["Na", "2i", 0.518, 0.1127, 0.6411], ["Cu", "2i", 0.1414, 0.4237, 0.9641], ["Cu", "2i", 0.4651, 0.5147, 0.3744], ["Mo", "2i", 0.1664, 0.1427, 0.7549], ["Mo", "2i", 0.1671, 0.6245, 0.2433], ["Mo", "2i", 0.1923, 0.7524, 0.9853], ["Mo", "2i", 0.23, 0.2852, 0.4756], ["Mo", "2i", 0.3814, 0.278, 0.1178], ["Mo", "2i", 0.3897, 0.7709, 0.5974], ["O", "2i", -0.0009, 0.7337, 0.0033], ["O", "2i", 0.0381, 0.2694, 0.4776], ["O", "2i", 0.0456, 0.0174, 0.807], ["O", "2i", 0.0415, 0.5072, 0.2996], ["O", "2i", 0.1114, 0.0928, 0.6154], ["O", "2i", 0.121, 0.5635, 0.0978], ["O", "2i", 0.1584, 0.3191, 0.8184], ["O", "2i", 0.1617, 0.7986, 0.2951], ["O", "2i", 0.204, 0.1808, 0.1405], ["O", "2i", 0.2136, 0.8484, 0.8908], ["O", "2i", 0.2189, 0.6762, 0.6311], ["O", "2i", 0.2457, 0.5943, 0.9263], ["O", "2i", 0.2466, 0.1158, 0.4193], ["O", "2i", 0.2706, 0.3886, 0.3823], ["O", "2i", 0.3096, 0.8555, 0.1064], ["O", "2i", 0.3251, 0.3732, 0.6125], ["O", "2i", 0.3556, 0.1415, 0.78], ["O", "2i", 0.3557, 0.8773, 0.5171], ["O", "2i", 0.3571, 0.6309, 0.2745], ["O", "2i", 0.3608, 0.39, 0.0365], ["O", "2i", 0.4675, 0.1572, 0.0468], ["O", "2i", 0.4751, 0.6455, 0.5202], ["O", "2i", 0.4919, 0.1079, 0.2868], ["O", "2i", 0.4987, 0.3863, 0.2427]], "relaxed_in": "r²SCAN+U (U = 3 eV on Cu and 2.7 eV on Mo)", "starting_structure": "a measured one from the Crystallography Open Database"}, "ground_state": {"method": "r²SCAN+U", "program": "dft", "energy_above_hull_meV_per_atom": 13, "magnetic_order": "antiferromagnetic"}, "notes_on_the_results": {"notes": ["In the calculated order, spins are opposed in all of the Cu2–Cu2 pairs at 3.39 Å and in all of the Cu1–Cu1 pairs at 3.47 Å. An element's sites are numbered as they come in the structure. The real crystal's pattern can be another.", "It isn't an altermagnet, since an inversion takes one spin's atoms to the other's, which makes the two spins' bands the same at every k-point. None of the orders that were searched is one."]}}